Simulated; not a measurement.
{"film": "amorphous GeO₂", "guest": "Ir", "charge": "0", "method": "Plane-wave PAW DFT in our DFT code, at Γ, in fixed periodic cells with one added atom of the guest. Many starts were proposed by a learned potential, and r²SCAN found every structure here, with a cutoff of 330 eV, coarse grids and a held total spin. Energies are single points at those structures, with a free spin and the program's search for lower electronic states, in r²SCAN, r²SCAN+rVV10 and PBEsol at 570 eV, and in HSE06 and DD-PBE0 at 510 eV. (The cutoffs are smooth, and the program's warnings quote their upper ends, 10% higher.) Another method may prefer another site, spin or path than r²SCAN's. DD-PBE0 is PBE0 with 1/ε∞ of exact exchange, here 0.4. A full shell with a wide gap was tested for a magnetic state only in r²SCAN. There is no spin–orbit coupling, and no thermal or zero-point term. A cell's highest filled and lowest empty Kohn–Sham levels are given where they lie at the guest, shifted for its images, which can put them outside the gap.", "cells": "The film is modelled by 6 periodic cells, with no surface, which were chosen from 11 for a low energy and a wide gap. First the learned potential PET-MAD-S 1.6 quenched them from the melt at a median rate of about 60 K/ps, with springs to keep hot anions from pairing. r²SCAN, in an earlier build of our DFT code, then aged each by keeping whichever of over 100 local disturbances lowered it, and r²SCAN+rVV10 relaxed it to zero stress. This record uses 2 of them.", "check_against_measurements": "This film and charge haven't been checked. In the method's main check, which it missed, singly charged ions' barriers in SiO₂ and As₂Se₃ were about a quarter too low. Six looser comparisons were from 56% too low to 31% too high, and four disputed or doubtful measurements were missed by factors of 2 to 9.", "known_errors": "Cells' barriers scatter by a median 21% of their mean. A missed chain leaves a barrier too high, and a missed site too low. Searched twice as hard from another seed, 11 barriers under 2.8 eV moved by a mean of 7% (37% at worst). Higher ones are usually too high: 11 moved by a mean of 12% (39% at worst), mostly downwards. The RPA, at r²SCAN's structures, differed from 113 full shells' barriers by a mean of 4%, and VASP's r²SCAN from 14 barriers by 1%. In cells four times as large, 9 barriers at charge +1 moved by a mean of 1.4%, and 3 other saddles weren't found again. Real films have rarer and deeper traps, and other defects, than a few small cells do.", "film_alone": {"atoms_in_a_cell": {"Ge": 36, "O": 72}, "density_g_per_cm3": 3.45, "r²SCAN_permittivity_at_Γ_as_a_median_of_three_cells": {"static": 5.12, "optical": 2.5}, "gap_at_Γ_eV": {"r²SCAN": 4.08, "r²SCAN+rVV10": 4.04, "PBEsol": 3.39, "HSE06": 5.33, "DD-PBE0": 7.73}}, "definitions": "A cell's barrier is the highest top on the lowest chain of hops found that takes the guest from its lowest site to a site at least 10 Å away, and counts from the lowest site. The search, in r²SCAN, pulled the guest from the low sites in many directions, ran elastic bands between some of them, converged the saddles that mattered, and relaxed to both sides of each. The other methods were run only at the first site and r²SCAN's one or two highest tops, so they can miss their own highest. It's that atom's own barrier, with no field and no other defect. The charge is the whole cell's, and the barrier has no correction for its images. The film's strain energy is that of its atoms as they stand, with the guest taken away, over the untouched film. Its lasting change compares the last site with the first, each emptied and relaxed. Two of the film's atoms count as bonded up to 0.33 Å over their covalent radii's sum, unless both are Si, Ge, B or P and they share two or more N, O or C neighbours. A bond is listed as broken or made only if their distance also changes by over 0.5 Å, and a metal's contacts with metals, Si or Ge aren't listed.", "this_charge's_mean_energy_over_the_stablest_at_mid-gap_eV": {"r²SCAN": 0.12, "HSE06": 0.64}, "mean_barrier_eV": {"r²SCAN": 2.4, "r²SCAN+rVV10": 2.44, "PBEsol": 2.85, "HSE06": 2.15, "DD-PBE0": 2.13}, "methods_spread_percent_of_r²SCAN's": 30, "methods_agree_on_the_cells'_order": true, "rates": {"about": "log₁₀ of the rate a second of such a move, from each method's mean barrier, with an assumed prefactor of 10¹³ a second, no field, and the film and the charge unchanged. An error of 0.2 eV is 1.5 powers of ten at 400 °C.", "100 °C": {"r²SCAN": -19.4, "r²SCAN+rVV10": -20.0, "PBEsol": -25.5, "HSE06": -16.0, "DD-PBE0": -15.8, "r²SCAN's_slowest_and_fastest_cells": [-19.6, -19.1]}, "400 °C": {"r²SCAN": -5.0, "r²SCAN+rVV10": -5.3, "PBEsol": -8.3, "HSE06": -3.1, "DD-PBE0": -2.9, "r²SCAN's_slowest_and_fastest_cells": [-5.1, -4.8]}}, "by_cell": {"cell 1": {"search": "13 paths that a learned potential proposed, 293 pulls (76 of them drawing together atoms of the film that had lost a bond) and 14 bands met 184 sites and 53 converged saddles, in 12,817 force calls, of which the last 3,817 gained little or nothing.", "barrier_eV": {"r²SCAN": 2.37, "r²SCAN+rVV10": 2.42, "PBEsol": 2.71, "HSE06": 2.14, "DD-PBE0": 2.03}, "r²SCAN": {"lowest_site": {"film's_bonds_changed": {"broken": {"Ge–O": 2}}, "neighbours_Å": "O 1.93, O 1.93, Ge 2.38, Ge 2.45, O 2.47", "guest's_Bader_charge_e": 0.57, "cell's_moment_μB": 1.0, "guest's_Hirshfeld_moment_μB": 0.61, "highest_filled_level": {"over_the_film's_valence_edge_eV": 1.59, "share_on_the_guest": 0.55}, "lowest_empty_level": {"over_the_film's_valence_edge_eV": 2.7, "share_on_the_guest": 0.54}, "film's_strain_energy_eV": 7.73, "atoms_within_3.6_Å_of_the_guest_xyz": "O -1.49 -0.73 -0.99; O 0.75 1.33 1.19; Ge 1.05 1.06 -1.85; Ge 1.04 -2.14 -0.59; O -1.71 -0.85 1.57; Ge -2.85 -0.92 0.16; O 2.28 2.25 -1.33; O -0.07 1.97 -2.86; O 2.68 -1.88 -1.21; O 1.21 -3.25 0.79; Ge 1.19 2.99 1.57"}, "highest_top": {"distance_from_the_lowest_site_Å": 2.3, "film's_bonds_changed_since_then": {"broken": {"Ge–O": 1}, "made": {"Ge–O": 2}}, "neighbours_Å": "O 1.83, Ge 2.28", "guest's_Bader_charge_e": 0.36, "cell's_moment_μB": 1.0, "guest's_Hirshfeld_moment_μB": 0.84, "highest_filled_level": {"over_the_film's_valence_edge_eV": 2.17, "share_on_the_guest": 0.83}, "lowest_empty_level": {"over_the_film's_valence_edge_eV": 3.53, "share_on_the_guest": 0.77}, "film's_strain_energy_eV": 4.54, "atoms_within_3.6_Å_of_the_guest_xyz": "O 1.16 -0.04 -1.42; Ge -1.81 -1.21 -0.68; O -1.70 -2.28 0.82; O -0.07 3.10 -0.40; Ge 0.99 0.50 -3.08; O -3.37 -0.39 -0.94"}, "hops": [{"top_eV": 2.37, "neighbours_at_the_top_Å": "O 1.83, Ge 2.28", "next_site_eV": 0.22, "neighbours_there_Å": "O 1.91, O 2.11, O 2.29, Ge 2.31", "guest_moves_Å": 2.5, "film's_largest_move_Å": 1.9, "lesser_sites_passed": 6}, {"top_eV": 2.15, "neighbours_at_the_top_Å": "O 1.89, O 2.20, Ge 2.22", "next_site_eV": 0.82, "neighbours_there_Å": "O 1.97, O 1.98, Ge 2.22", "guest_moves_Å": 3.1, "film's_largest_move_Å": 1.3, "lesser_sites_passed": 2}, {"top_eV": 2.31, "neighbours_at_the_top_Å": "O 1.83, Ge 2.26", "next_site_eV": 0.98, "neighbours_there_Å": "O 1.88, O 2.13, Ge 2.34", "guest_moves_Å": 4.2, "film's_largest_move_Å": 1.5, "lesser_sites_passed": 9}, {"top_eV": 2.21, "neighbours_at_the_top_Å": "O 2.04, O 2.18, Ge 2.35, O 2.62", "next_site_eV": 0.8, "neighbours_there_Å": "O 1.95, O 2.15, Ge 2.30, O 2.41", "guest_moves_Å": 4.0, "film's_largest_move_Å": 2.2, "lesser_sites_passed": 2}, {"top_eV": 1.93, "neighbours_at_the_top_Å": "O 1.90, Ge 2.31, O 2.61", "next_site_eV": 0.91, "neighbours_there_Å": "O 1.90, O 2.04, Ge 2.40, Ge 2.45, O 2.67", "guest_moves_Å": 3.0, "film's_largest_move_Å": 2.7, "lesser_sites_passed": 2}, {"top_eV": 2.31, "neighbours_at_the_top_Å": "O 2.02, O 2.37, Ge 2.40, O 2.40, Ge 2.45", "next_site_eV": 1.43, "neighbours_there_Å": "O 1.88, O 2.24, Ge 2.29, O 2.66", "guest_moves_Å": 2.7, "film's_largest_move_Å": 1.9, "lesser_sites_passed": 5}], "film's_bonds_changed_at_the_end": {"made": {"Ge–O": 1}}, "lasting_change_in_the_film_eV": -0.44}}, "cell 2": {"search": "9 paths that a learned potential proposed, 184 pulls (40 of them drawing together atoms of the film that had lost a bond) and 18 bands met 154 sites and 29 converged saddles, in 9,678 force calls, of which the last 3,878 gained little or nothing.", "barrier_eV": {"r²SCAN": 2.42, "r²SCAN+rVV10": 2.46, "PBEsol": 2.98, "HSE06": 2.15, "DD-PBE0": 2.22}, "r²SCAN": {"lowest_site": {"film's_bonds_changed": {"broken": {"Ge–O": 2}}, "neighbours_Å": "O 1.92, O 1.94, Ge 2.34, Ge 2.38, O 2.64", "guest's_Bader_charge_e": 0.52, "cell's_moment_μB": 1.0, "guest's_Hirshfeld_moment_μB": 0.63, "highest_filled_level": {"over_the_film's_valence_edge_eV": 1.68, "share_on_the_guest": 0.61}, "lowest_empty_level": {"over_the_film's_valence_edge_eV": 2.67, "share_on_the_guest": 0.56}, "film's_strain_energy_eV": 7.17, "atoms_within_3.6_Å_of_the_guest_xyz": "O -1.01 1.41 -0.82; O 1.43 -1.07 0.75; Ge -1.39 -1.50 1.14; Ge 0.08 -1.19 -2.06; O 1.91 1.62 0.83; O 1.75 -0.61 -2.23; O -2.51 0.94 1.42; Ge -2.60 1.69 -0.18; O 0.30 1.24 2.93; O -0.67 -3.13 0.86; O -0.15 -2.92 -1.95; Ge 2.03 -1.78 2.27; O -3.07 -1.64 0.69; O -1.46 -1.43 2.89; Ge 3.36 0.53 1.01"}, "highest_top": {"distance_from_the_lowest_site_Å": 3.3, "film's_bonds_changed_since_then": {"made": {"Ge–O": 2}}, "neighbours_Å": "O 2.03, Ge 2.42", "guest's_Bader_charge_e": 0.35, "cell's_moment_μB": 1.0, "guest's_Hirshfeld_moment_μB": 0.99, "highest_filled_level": {"over_the_film's_valence_edge_eV": 2.07, "share_on_the_guest": 0.84}, "lowest_empty_level": {"over_the_film's_valence_edge_eV": 3.53, "share_on_the_guest": 0.44}, "film's_strain_energy_eV": 1.69, "atoms_within_3.6_Å_of_the_guest_xyz": "O 0.77 -0.88 1.66; Ge 1.65 1.53 -0.88; O 0.23 2.66 -0.57; O 2.94 1.03 0.31; O 1.49 0.95 -2.63; O -2.17 -2.30 -0.15; O 0.31 -3.11 -0.86; Ge 0.29 -0.34 3.34; Ge 2.20 -2.06 1.74"}, "hops": [{"top_eV": 2.03, "neighbours_at_the_top_Å": "O 1.84, O 2.02, Ge 2.48, O 2.51, Ge 2.59", "next_site_eV": 1.05, "neighbours_there_Å": "O 1.88, O 2.11, Ge 2.26", "guest_moves_Å": 4.4, "film's_largest_move_Å": 1.3, "lesser_sites_passed": 4}, {"top_eV": 2.42, "neighbours_at_the_top_Å": "O 2.03, Ge 2.42", "next_site_eV": 0.51, "neighbours_there_Å": "O 1.88, O 2.08, Ge 2.32, Ge 2.50", "guest_moves_Å": 3.6, "film's_largest_move_Å": 1.8, "lesser_sites_passed": 1}, {"top_eV": 1.96, "neighbours_at_the_top_Å": "O 1.85, O 2.00, Ge 2.40, Ge 2.44", "next_site_eV": 0.92, "neighbours_there_Å": "O 1.87, O 2.13, Ge 2.27", "guest_moves_Å": 1.5, "film's_largest_move_Å": 1.4, "lesser_sites_passed": 1}, {"top_eV": 1.74, "neighbours_at_the_top_Å": "O 1.97, O 2.29, Ge 2.30, O 2.47, O 2.52", "next_site_eV": 1.17, "neighbours_there_Å": "O 1.94, O 2.07, O 2.27, Ge 2.28", "guest_moves_Å": 2.7, "film's_largest_move_Å": 1.5, "lesser_sites_passed": 6}, {"top_eV": 2.02, "neighbours_at_the_top_Å": "O 1.98, O 2.12, O 2.37, Ge 2.43, Ge 2.45", "next_site_eV": 0.89, "neighbours_there_Å": "O 1.91, O 2.19, O 2.28, Ge 2.37, Ge 2.37", "guest_moves_Å": 3.8, "film's_largest_move_Å": 1.3, "lesser_sites_passed": 4}, {"top_eV": 2.24, "neighbours_at_the_top_Å": "O 1.94, O 2.20, Ge 2.41", "next_site_eV": 0.99, "neighbours_there_Å": "O 1.84, O 2.06, Ge 2.31", "guest_moves_Å": 3.0, "film's_largest_move_Å": 2.3, "lesser_sites_passed": 3}], "film's_bonds_changed_at_the_end": {"broken": {"Ge–O": 1}, "made": {"Ge–O": 2}}, "lasting_change_in_the_film_eV": 0.0}}}, "run_times": ["further relaxations at one charge, in r²SCAN at the searches' cutoff, in our DFT code, 2 runs (109 atoms): 183 to 190 s each on one H100.", "a stretch of the search for hops, in r²SCAN at the searches' cutoff, in our DFT code, 4 runs (109 atoms): 1,093 to 1,944 s each on one H100.", "searches for saddles and their ends with a learned potential, and not DFT, 4 runs (109 atoms): 306 to 489 s each on one shared H100.", "saddles from proposed paths, in r²SCAN at the searches' cutoff, in our DFT code, 2 runs (109 atoms): 500 to 654 s each on one H100.", "bands that could complete a lower chain, in r²SCAN at the searches' cutoff, in our DFT code, 2 runs (109 atoms): 60 to 183 s each on one H100.", "single points in r²SCAN, with the search for lower states, in our DFT code, 7 runs (108 to 109 atoms): 104 to 830 s each on 8 vCPUs (AMD EPYC 9755, Intel Xeon 6975P-C).", "single points in r²SCAN, then r²SCAN+rVV10, then PBEsol, with the search for lower states, in our DFT code, 6 runs (109 atoms): 225 to 726 s each on 8 vCPUs (AMD EPYC 9755).", "single points in HSE06, then DD-PBE0, with the search for lower states, in our DFT code, 6 runs (109 atoms): 35 to 60 s each on one H100.", "relaxations of the film with the guest taken out, in r²SCAN at the searches' cutoff, in our DFT code, 2 runs (108 atoms): 366 to 383 s each on 4 vCPUs (AMD EPYC 9755)."]}